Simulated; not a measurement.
{"formula": "MnCoPt6", "space_group": "P4/mmm", "property": "plasma frequency and Fermi velocity", "method": {"name": "r²SCAN", "program": "The DFT code and BoltzTraP2 26.3.1", "known_error": "In our tests on 28 metals, its plasma frequencies missed the measured ones by 13% in the median and were mostly too high, most of all in the magnets Fe and FeSn, at 1.7 and 2.6 times the measured."}, "notes": ["BoltzTraP2 interpolated the bands from 585 irreducible k-points. The sums over the Fermi surface are at 300 K, without spin–orbit coupling. The plasma frequency is Drude's, unscreened. All electrons are taken to have one mean free path λ, which isn't calculated. Correlations that make electrons heavier are left out.", "These are the figures of the magnetic order that is given, and can change much with that order.", "The remaining notes are on the crystal's structure and ground state.", "r²SCAN puts the magnetic metals Cr, Fe and Co too low in energy beside many of their compounds, so one that has been made can seem unstable, most of all where that element is among its competing phases.", "r²SCAN can give a metal moments that are too large, or that the real one lacks, and can choose the wrong order."], "values": {"plasma_frequency_eV": 4.82, "rms_fermi_velocity_1e5_m_per_s": 3.99, "resistivity_times_mean_free_path_1e-16_ohm_m2": 9.04, "lowest_plasma_frequency_eV": 4.33, "highest_plasma_frequency_eV": 5.04, "resistivity_times_mean_free_path_along_best_axis_1e-16_ohm_m2": 8.42, "resistivity_times_mean_free_path_along_worst_axis_1e-16_ohm_m2": 10.6}, "structure": {"cell": {"a": 3.893, "c": 7.773}, "sites": [["Mn", "1a", 0, 0, 0], ["Co", "1b", 0, 0, 0.5], ["Pt", "1c", 0.5, 0.5, 0], ["Pt", "1d", 0.5, 0.5, 0.5], ["Pt", "4i", 0, 0.5, 0.2535]], "relaxed_in": "r²SCAN", "starting_structure": "a calculated one from the Alexandria database"}, "ground_state": {"method": "r²SCAN", "program": "dft", "energy_above_hull_meV_per_atom": 2, "magnetic_order": "antiferromagnetic"}, "notes_on_the_results": {"notes": ["The plasma frequency is 5.04 eV in the ab plane and 4.33 along c, with a root mean square of 4.82. On their own k-mesh, these sums have 0.82 states per eV and atom at the Fermi level.", "The resistivity times λ is 8.42 × 10⁻¹⁶ Ω m² in the ab plane and 10.6 along c, with a harmonic mean of 9.04."]}, "run_times": {"this_property": ["r²SCAN single point with band energies, 8 runs (16 atoms, 392 k-points, spin-polarised): from 30 s (bands at 40 k-points) to 98 s (bands at 320 k-points) on 16 vCPUs (AMD EPYC), summing to 9.0 min.", "BoltzTraP2, band interpolation and Boltzmann transport, 4 runs (16 atoms, 24 bands): from 6 s (40 irreducible k-points) to 14 s (585 irreducible k-points) on 4 vCPUs (AMD EPYC), summing to 38 s.", "Together these used 2.4 vCPU-hours."]}}